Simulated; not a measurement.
{"formula": "C13H10Ag3As2NO5", "space_group": "P-1", "property": "Bader charges", "method": {"name": "r²SCAN+rVV10, with Bader's analysis of the density", "program": "our DFT code", "known_error": "In our tests on over 100 crystals, our DFT code's and VASP's mean charges of an element differed by 0.01 e in the median, and by about 0.3 e at most, in perchlorates, where our DFT code's match a calculation with all the electrons."}, "notes": ["Sites are numbered by element in the order of the structure's list, and are given only where an element's atoms differ by 0.05 e or more.", "A Bader charge is not an oxidation state: in a salt it's usually smaller, and in an alloy it also counts how the atoms share the space.", "Our own script averages the atoms' charges, and gives any maximum of the density on a bond between two like atoms of a non-metal or metalloid to those atoms.", "The remaining notes are on the crystal's structure and ground state.", "r²SCAN+rVV10 puts Cu's and Ag's filled d levels too high, so such a compound's gap is typically 0.6 to 1.1 eV too narrow, and can close."], "values": {"mean_charges_e": {"Ag": 0.63, "C": -0.02, "As": 2.46, "O": -1.18, "N": -1.42, "H": 0.07}, "charges_of_unlike_sites_e": {"Ag1": 0.55, "Ag2": 0.69, "Ag3": 0.66, "C1": -0.01, "C2": -0.04, "C3": -0.03, "C4": -0.4, "C5": -0.03, "C6": -0.04, "C7": 0.86, "C8": -0.04, "C9": -0.01, "C10": -0.4, "C11": -0.03, "C12": -0.02, "C13": -0.03, "H1": 0.05, "H2": 0.08, "H3": 0.08, "H4": 0.09, "H5": 0.06, "H6": 0.06, "H7": 0.06, "H8": 0.09, "H9": 0.11, "H10": 0.07}, "mean_basin_volumes_Å3": {"Ag": 20.0, "C": 11.7, "As": 9.2, "O": 15.2, "N": 17.2, "H": 6.2}}, "structure": {"cell": {"a": 5.743, "b": 10.853, "c": 12.7, "alpha": 86.5, "beta": 86.09, "gamma": 85.18}, "sites": [["Ag", "2i", 0.1597, 0.2707, 0.1258], ["Ag", "2i", 0.2785, 0.9876, 0.0593], ["Ag", "2i", 0.3146, 0.7172, 0.9697], ["C", "2i", 0.0464, 0.6427, 0.2734], ["C", "2i", 0.0601, 0.5599, 0.663], ["C", "2i", 0.0926, 0.5336, 0.3341], ["C", "2i", 0.1568, 0.3424, 0.7814], ["C", "2i", 0.1555, 0.881, 0.5558], ["C", "2i", 0.2184, 0.8395, 0.4558], ["C", "2i", 0.2303, 0.4431, 0.074], ["C", "2i", 0.2584, 0.5452, 0.7212], ["C", "2i", 0.3094, 0.4354, 0.7802], ["C", "2i", 0.3198, 0.8699, 0.6321], ["C", "2i", 0.3947, 0.2271, 0.489], ["C", "2i", 0.4423, 0.7841, 0.4341], ["C", "2i", 0.4539, 0.1829, 0.3893], ["As", "2i", 0.2161, 0.9252, 0.7683], ["As", "2i", 0.2501, 0.1879, 0.852], ["O", "2i", 0.0659, 0.1022, 0.2076], ["O", "2i", 0.0809, 0.139, 0.9564], ["O", "2i", 0.2141, 0.0873, 0.7489], ["O", "2i", 0.3981, 0.876, 0.862], ["O", "2i", 0.4656, 0.8154, 0.1294], ["N", "2i", 0.2494, 0.545, 0.0438], ["H", "2i", 0.0251, 0.645, 0.6156], ["H", "2i", -0.0204, 0.9211, 0.5748], ["H", "2i", 0.0923, 0.8497, 0.3954], ["H", "2i", 0.1677, 0.7145, 0.2668], ["H", "2i", 0.2487, 0.521, 0.3784], ["H", "2i", 0.2207, 0.2702, 0.5078], ["H", "2i", 0.3759, 0.6186, 0.72], ["H", "2i", 0.3278, 0.1896, 0.3288], ["H", "2i", 0.4654, 0.4226, 0.8243], ["H", "2i", 0.4911, 0.7499, 0.3567]], "relaxed_in": "r²SCAN+rVV10", "starting_structure": "a measured one from the Crystallography Open Database"}, "ground_state": {"method": "r²SCAN+rVV10", "program": "our DFT code", "energy_above_hull_meV_per_atom": 316, "magnetic_order": "none"}, "notes_on_the_results": {"notes": ["The remaining notes are on the crystal's structure and ground state.", "Its volume ends 6% smaller than in the measured structure from which it began. The calculation leaves out thermal and zero-point expansion."]}, "run_times": {"this_property": ["Our DFT code, r²SCAN+rVV10 single point with Bader charges (68 atoms, 60 k-points): 54 s on 16 vCPUs (AMD EPYC)."]}}